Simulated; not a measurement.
{"formula": "Fe7Ni", "space_group": "Im-3m", "property": "phonon-limited electrical resistivity", "method": {"name": "Harmonic phonons and their coupling to each spin's electrons by linear response in PBEsol, without spin–orbit coupling, and then the Boltzmann equation with the spins held in the ground state's order, whose result our own script scales to the converged plasma energies", "program": "dft", "known_error": "It leaves out magnons and disorder of the spins, and in our tests it gave 0.24 to 0.79 times the measured resistivities of seven magnets that are ordered at 300 K, and Fe's current a polarisation of 21%, against 77% measured in a film (arXiv:2412.20531)."}, "notes": ["Its metals are perfectly ordered here, and a real alloy of them may not be. The resistivity is the ordered model's. Scattering by disorder is left out, and can far outweigh the phonons', so the disordered alloy's may be many times higher.", "The mesh of phonons stands for a supercell 15 Å wide.", "The current is shared between the spins by Ziman's formula, as if only phonons scattered, and no collision flipped a spin.", "Magnons and disorder of the spins are left out. They add to the resistivity and mix the two spins' currents, the more so the nearer the ordering temperature is, which isn't calculated here.", "A magnet's phonons are interpolated plainly, with no correction from the mesh for the Fermi surface, which can put λ a fifth or more off.", "These numbers are for spins that are held in order, which can itself make directions differ. If the real crystal orders only below 300 K, or not at all, then at 300 K its current isn't polarised, and any disordered moments may scatter more than the phonons do.", "It's in PBEsol since we don't run r²SCAN's linear response on magnets.", "The remaining notes are on the crystal's structure and ground state.", "r²SCAN puts the magnetic metals Cr, Fe and Co too low in energy beside many of their compounds, so one that has been made can seem unstable, most of all where that element is among its competing phases.", "r²SCAN can give a metal moments that are too large, or that the real one lacks, and can choose the wrong order."], "caution": "Some of these results are doubtful; see the notes after them.", "values": {"resistivity_300K_microohm_cm": 8.5, "current_weighted_mean_free_path_300K_nm": 13, "currents_spin_polarisation_towards_the_majority_percent": 82, "carriers_by_spin": {"majority": {"plasma_energy_eV": 4.9, "states_at_fermi_level_per_eV_per_atom": 0.44, "electron_phonon_coupling_lambda": 0.22, "transport_electron_phonon_coupling": 0.22}, "minority": {"plasma_energy_eV": 2.1, "states_at_fermi_level_per_eV_per_atom": 0.57, "electron_phonon_coupling_lambda": 0.37, "transport_electron_phonon_coupling": 0.41}}}, "structure": {"cell": {"a": 5.706}, "sites": [["Fe", "6b", 0, 0.5, 0.5], ["Fe", "8c", 0.25, 0.25, 0.25], ["Ni", "2a", 0, 0, 0]], "relaxed_in": "r²SCAN", "starting_structure": "a calculated one from the Open Quantum Materials Database"}, "ground_state": {"method": "r²SCAN", "program": "dft", "energy_above_hull_meV_per_atom": 2, "magnetic_order": "ferromagnetic"}, "notes_on_the_results": {"notes": ["The values aren't for the structure given, but for the one to which it relaxes again in PBEsol, where its volume is 5.4% smaller. The moments within its atoms' spheres are 17% below the ground state's, and its net moment is 16.94 μB per formula unit, against the ground state's 19.65.", "Any mean free path isn't scaled to the converged plasma energies, and its convergence wasn't checked. With an eighth of the points on the mesh for the Fermi surface, the resistivity differs by 10%. For a spin that carries much of the current, the density of states on the mesh for the Fermi surface is 5% below the converged one, so λ is probably about as much too low. The phonons' own mesh wasn't refined. The phonons were calculated directly at none of the wavevectors that would double the primitive cell, so an instability there could be missed."]}, "run_times": {"this_property": ["PBEsol single point, 2 runs (8 atoms, spin-polarised): 5 s (5×5×5 k-mesh) and 10 s (10×10×10 k-mesh) on 4 vCPUs (AMD EPYC).", "PBEsol relaxation (8 atoms, 8×8×8 k-mesh, spin-polarised, 6 steps): 12 s on 4 vCPUs (AMD EPYC).", "PBEsol DFPT electron–phonon coupling with its ground state and Boltzmann resistivity (8 atoms, 6×6×6 k-mesh, 3×3×3 q-mesh, 18×18×18 fine k- and q-mesh, spin-polarised): 44 min on 60 vCPUs (Intel Xeon).", "Together these used 44 vCPU-hours."]}}